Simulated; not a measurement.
{"formula": "La8P4S3", "space_group": "C2/m", "property": "band gap", "method": {"name": "HSE06, without phonons or spin–orbit coupling", "program": "dft", "known_error": "In our tests HSE06 closed several narrow gaps, of up to 0.3 eV, and an optical one of 0.75 eV. A zero can also be false where the real crystal has a lower symmetry."}, "notes": ["The calculation keeps the crystal's symmetry, so it could miss a gap that needs orbitals or charges to order, or atoms to pair."], "structure": {"cell": {"a": 11.875, "b": 11.903, "c": 8.407, "beta": 134.87}, "sites": [["La", "4g", 0, 0.2467, 0], ["La", "4h", 0, 0.2517, 0.5], ["La", "4i", 0.2469, 0, 0.4903], ["La", "4i", 0.2499, 0, 0.0022], ["P", "2a", 0, 0, 0], ["P", "2d", 0, 0.5, 0.5], ["P", "4e", 0.25, 0.25, 0], ["S", "2c", 0, 0, 0.5], ["S", "4f", 0.25, 0.25, 0.5]], "relaxed_in": "r²SCAN+rVV10", "starting_structure": "a calculated one from the Alexandria database"}, "values": {"band_gap_eV": 0.0}, "ground_state": {"method": "r²SCAN+rVV10", "program": "dft", "energy_above_hull_meV_per_atom": 34, "band_gap_eV": 0.0, "magnetic_order": "none"}, "run_times": {"this_property": ["HSE06 single point with band energies (15 atoms, 48 k-points, bands at 10 k-points): 34 s on 32 vCPUs (AMD EPYC)."]}}